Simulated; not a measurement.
{"formula": "ZnAl2O4", "space_group": "Fd-3m", "property": "Seebeck coefficient against doping and temperature", "of": {"carriers": "holes"}, "method": {"name": "Boltzmann equation at a constant relaxation time, on HSE06's bands with spin–orbit coupling, as our own script fitted them to its levels and r²SCAN's", "program": "The DFT code and BoltzTraP2 26.3.1", "known_error": "In our only tests with gaps over 1 eV in r²SCAN, on three oxides and TiCoSb, whose gaps reach 2.2 eV, it fell short of all 14 measured coefficients, typically by a third."}, "notes": ["BoltzTraP2 interpolated the bands from 85 k-points that symmetry leaves distinct, and misses further points near the edges by about 1 meV.", "Each mass is that of one parabolic band with as many holes and the same conductivity or Seebeck coefficient.", "While one sign of carrier conducts, the coefficient depends on how the relaxation time changes with energy, and not on its length. The second set of values has scattering in proportion to the density of states, which in doped crystals missed measurements by more, nearly always falling short, and sometimes had the wrong sign.", "Doping only moves the Fermi level in the static crystal's bands, which is crude at 10²¹ per cm³. Phonon drag and polarons are left out, and whether the crystal can be so doped or so heated isn't calculated.", "The remaining notes are on the crystal's structure and ground state.", "The gap in r²SCAN is typically 20 to 30% too narrow, by our tests."], "caution": "Some of these results are doubtful; see the notes after them.", "structure": {"origin_choice": 2, "cell": {"a": 8.079}, "sites": [["Zn", "8a", 0.125, 0.125, 0.125], ["Al", "16d", 0.5, 0.5, 0.5], ["O", "32e", 0.2641, 0.2641, 0.2641]], "relaxed_in": "r²SCAN", "starting_structure": "a measured one from the Crystallography Open Database"}, "values": {"net_doping_per_cm3": [1e+18, 1e+19, 1e+20, 1e+21], "seebeck_coefficient_microvolt_per_K": {"300 K": [730, 531, 334, 146], "600 K": [805, 607, 409, 214], "900 K": [844, 646, 448, 251]}, "seebeck_coefficient_with_scattering_by_density_of_states_microvolt_per_K": {"300 K": [698, 500, 304, 123], "600 K": [774, 576, 378, 185], "900 K": [814, 616, 417, 221]}, "conductivity_over_relaxation_time_1e18_per_ohm_m_s": {"300 K": [0.016, 0.16, 1.6, 15], "600 K": [0.015, 0.15, 1.5, 15], "900 K": [0.014, 0.14, 1.4, 14]}, "fermi_level_below_the_valence_band_top_eV": {"300 K": [-0.16, -0.1, -0.04, 0.04], "600 K": [-0.37, -0.25, -0.13, 0.01], "900 K": [-0.59, -0.41, -0.23, -0.04]}, "conductivity_mass_in_electron_masses": {"300 K": [1.8, 1.8, 1.8, 1.8], "600 K": [1.9, 1.9, 1.9, 1.9], "900 K": [2.0, 2.0, 2.0, 2.0]}, "seebeck_mass_in_electron_masses": {"300 K": [6.2, 6.2, 6.2, 5.9], "600 K": [5.6, 5.6, 5.6, 5.4], "900 K": [5.0, 5.0, 5.0, 4.9]}, "highest_power_factor_over_relaxation_time_1e10_W_per_m_K2_s": {"300 K": 33, "600 K": 69, "900 K": 88}, "doping_at_that_power_factor_per_cm3": {"300 K": 9e+20, "600 K": 1e+21, "900 K": 1e+21}, "seebeck_coefficient_at_that_power_factor_microvolt_per_K": {"300 K": 152, "600 K": 214, "900 K": 251}, "gap_of_these_bands_eV": 5.98}, "ground_state": {"method": "r²SCAN", "program": "dft", "energy_above_hull_meV_per_atom": 0, "magnetic_order": "none"}, "notes_on_the_results": {"notes": ["The bands are r²SCAN's, corrected by a fit to HSE06's own levels at 52 k-points. Near the edges the fit misses a point that is left out of it by about 3 meV, on average.", "The bands have a gap of 5.98 eV, against a gap of 4.77 eV in r²SCAN with spin–orbit coupling.", "Within 0.3 eV of their top, the valence bands have maxima at Γ (one valley, shared by 3 bands).", "The highest power factor is sought among the dopings of 10¹⁷ to 10²¹ per cm³ that give the coefficient the carriers' own sign, and leave the Fermi level within 0.5 eV of the gap. At 600 and 900 K it is still rising at one of those limits."]}, "run_times": {"this_property": ["r²SCAN+SOC single point with band energies, 3 runs (14 atoms, 4×4×4 k-mesh): from 11 s (bands at 20 k-points) to 21 s (bands at 60 k-points) on 16 vCPUs (AMD EPYC), summing to 49 s.", "r²SCAN+SOC single point with band energies, 2 runs (14 atoms, 4×4×4 k-mesh, bands at 4 k-points): 19 to 26 s each on 4 vCPUs.", "Gaussian-process model of a hybrid's correction to the bands, 3 runs: 1 to 2 s each on 4 vCPUs (Intel Xeon), summing to 5 s.", "HSE06+SOC single point with band energies, 2 runs (14 atoms, 3×3×3 k-mesh, light settings): 4.9 min (bands at 20 k-points) and 6.7 min (bands at 28 k-points) on 16 vCPUs.", "BoltzTraP2, band interpolation and Boltzmann transport (14 atoms, 10 bands, 85 irreducible k-points): 6 s on 4 vCPUs (Intel Xeon).", "BoltzTraP2, band interpolation and search for valleys (14 atoms, 10 bands, 85 irreducible k-points): 3 s on 4 vCPUs (Intel Xeon).", "Together these used 3.4 vCPU-hours."]}}